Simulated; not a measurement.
{"material": "amorphous La₀.₆Al₀.₄O₁.₅ on GaAs", "family": "amorphous insulators on silicon, germanium and other cubic channels", "design": {"channel": "GaAs", "host": "La", "guest": "Al", "share": 0.4, "nitrogen": 0}, "what": "band alignment of amorphous La₀.₆Al₀.₄O₁.₅ and GaAs(001), as the mean of 10 stacks", "method": "A stack is periodic, with two abrupt interfaces on GaAs(001), and has no native oxide, interlayer, hydrogen or fixed charge. Both of the channel's faces end in Ga. The insulator has just enough extra anions to take the electrons of the faces' cut bonds. The insulator was melted and quenched between the faces by the learned potential PET-MAD, with every mass set to 25 u, under restraints that keep the channel whole, its back bonds free of anions, the anions apart and the film unpolarised. Then r²SCAN relaxed it for up to about eight steps at one k-point, with the channel's inner planes held, and lined up the two sides by the potentials at their atoms. The insulator's edges are medians over 6 cells of the glass alone, which PET-MAD quenched and r²SCAN relaxed. They are from PBE0 with 1/ε∞ of exact exchange, in one snapshot of PET-MAD's zero-point and 300 K vibrations. The channel's edges are HSE06's at r²SCAN's lattice, with the valence edge raised as spin–orbit coupling raises r²SCAN's. The code is our DFT code, but for the channel's lattice and spin–orbit shift and the glass's ε∞, which are VASP's. The optical permittivity is from r²SCAN in VASP.", "check_against_measurements": {"summary": "This method failed its check, against internal photoemission from one group on 12 channels and photoemission from seven groups on silicon. Between channels, a change in the insulator's conduction edge over the channel's valence edge was 0.68 eV off (root mean square), where 0.5 was allowed and predicting no change gives 0.70. A change of insulator was 0.69 eV off for electrons, against 0.64, and 0.87 for holes, against 0.92. Without silica, both were about twice as far off as predicting no change. Against internal photoemission, the conduction edges of insulators other than silica lay 0.5 eV too low on silicon, on average, and 0.5 eV too high on germanium. Barriers for holes were 0.7 eV too high on average, and Al₂O₃'s and HfO₂'s on silicon 0.9 to 2.3 eV too high. Nine of the alloy channels weren't compared, SiGe among them. The channel's gap, which the barrier for electrons subtracts, is unchecked, as are the density, the permittivity and the bonds.", "properties": {}}, "caveats": ["The potential feels no long-range field, and it sets where the ions near the interface end up, and so the interface's dipole. Melting eight pairs again in r²SCAN moved their mean barriers by up to 0.7 eV, and the standard errors leave that out.", "A stack has a gap if r²SCAN gives it over 0.3 eV at its one k-point. The others are averaged in, and the mean is unsound if they are the majority.", "By our own rule, a cell is partly crystallised if its cations' strongest Bragg peak is over half a perfect crystal's. Glassy ones have 0.15 to 0.4 of it, and some lie between.", "The hybrid's gaps of these glasses can miss those of real films by about 2 eV either way. Silica's is 9.9 eV against a measured 8.9 (Afanas'ev and Stesmans, 2000)."], "against_photoemission": "This very pair wasn't compared. In the check's AlLaO₃ on GaAs, the insulator's conduction edge over the channel's valence edge is 0.48 eV above one group's measured value, and the barrier for holes is 0.13 eV below what follows from that group's gap of the insulator. This design may miss by another amount.", "percent_of_stacks_with_a_gap": 100.0, "channel_gap_ev": 1.231, "values": {"electron_barrier_ev": 2.016, "hole_barrier_ev": 2.72, "insulator_gap_ev": 5.967, "density_g_cm3": 5.11, "optical_permittivity": 3.589}, "standard_errors_of_sampling": {"electron_barrier_ev": 0.08, "hole_barrier_ev": 0.079, "insulator_gap_ev": 0.063, "density_g_cm3": 0.045, "optical_permittivity": 0.035}, "standard_deviation_between_stacks_ev": 0.211, "with_the_glass_edges_from": {"r2scan": {"electron_barrier_ev": 1.39, "hole_barrier_ev": 1.536}, "hse06": {"electron_barrier_ev": 1.707, "hole_barrier_ev": 2.244}, "dielectric_dependent_pbe0_at_rest": {"electron_barrier_ev": 2.141, "hole_barrier_ev": 2.788}}, "partly_crystallised_but_counted_with_the_rest": {"stacks": "0 of 10", "cells_of_the_glass": "0 of 6"}, "definitions": "The barrier for holes is the channel's valence edge less the insulator's, and that for electrons is the insulator's conduction edge less the channel's. By our own rule, the glass's valence edge passes over one filled level for every 20 anions, which in oxides usually puts it 0.2 to 0.7 eV under the highest, and with nitrogen can put it further. Its conduction edge passes over up to as many empty levels that are spread over fewer than ten atoms.", "run_times": ["r²SCAN and HSE06 on the channel's crystal in our DFT code (8 atoms): 46 s on 16 vCPUs (Intel Xeon).", "melt, quench and vibrations of the glass with PET-MAD, 6 runs (100 atoms): 806 to 864 s each on 4 vCPUs (Intel Xeon).", "r²SCAN relaxation of the glass in our DFT code, 6 runs (100 atoms): 93 to 363 s each on 16 vCPUs (AMD EPYC, Intel Xeon).", "levels of the glass in our DFT code, once with HSE06 and twice with dielectric-dependent PBE0, 6 runs (100 atoms): 216 to 385 s each on 16 vCPUs (AMD EPYC).", "melt and quench of the insulator on the channel with PET-MAD, 10 runs (225 atoms): 512 to 1,559 s each on 16 vCPUs (AMD EPYC, Intel Xeon).", "r²SCAN relaxation of the stack in our DFT code, 10 runs (225 atoms): 307 to 963 s each on 16 vCPUs (AMD EPYC, Intel Xeon)."]}